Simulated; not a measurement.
{"formula": "C20H10O2", "space_group": "C2/c", "property": "electric field gradients and quadrupole couplings", "method": {"name": "r²SCAN+rVV10", "program": "dft", "known_error": "In our tests on 74 crystals, 83 quadrupole couplings of various elements lay typically 10% from the measured ones, and within 25% four times in five, though small ones can be far off."}, "notes": ["The gradients are for atoms at rest. Vzz is the tensor's principal value of largest size. A coupling is the size of eQVzz/h, for the isotope's tabulated quadrupole moment Q (Stone, IAEA, INDC(NDS)-0833, 2021). A site's number counts its element's sites in the structure's order.", "Our tests had no ²H. Where water or a CH₃, NH₃ or NH₄ group turns, a measured coupling is an average, and can be far smaller."], "caution": "The crystal's structure or ground state is in some doubt; see the notes after the results.", "values": {"sites": {"C1": {"Vzz_1e21_V_per_m2": 1.7, "asymmetry": 0.17}, "C2": {"Vzz_1e21_V_per_m2": 2.84, "asymmetry": 0.25}, "C3": {"Vzz_1e21_V_per_m2": 2.52, "asymmetry": 0.33}, "C4": {"Vzz_1e21_V_per_m2": -3.72, "asymmetry": 0.49}, "C5": {"Vzz_1e21_V_per_m2": -3.45, "asymmetry": 0.69}, "C6": {"Vzz_1e21_V_per_m2": 2.39, "asymmetry": 0.19}, "C7": {"Vzz_1e21_V_per_m2": 2.26, "asymmetry": 0.26}, "C8": {"Vzz_1e21_V_per_m2": 2.25, "asymmetry": 0.23}, "C9": {"Vzz_1e21_V_per_m2": 2.09, "asymmetry": 0.06}, "C10": {"Vzz_1e21_V_per_m2": 2.6, "asymmetry": 0.22}, "H1": {"Vzz_1e21_V_per_m2": 2.92, "asymmetry": 0.08, "isotope": "2H", "quadrupole_coupling_size_MHz": 0.202, "highest_NQR_line_MHz": 0.155}, "H2": {"Vzz_1e21_V_per_m2": 2.83, "asymmetry": 0.07, "isotope": "2H", "quadrupole_coupling_size_MHz": 0.195, "highest_NQR_line_MHz": 0.15}, "H3": {"Vzz_1e21_V_per_m2": 2.92, "asymmetry": 0.06, "isotope": "2H", "quadrupole_coupling_size_MHz": 0.202, "highest_NQR_line_MHz": 0.154}, "H4": {"Vzz_1e21_V_per_m2": 2.84, "asymmetry": 0.08, "isotope": "2H", "quadrupole_coupling_size_MHz": 0.196, "highest_NQR_line_MHz": 0.151}, "H5": {"Vzz_1e21_V_per_m2": 2.89, "asymmetry": 0.08, "isotope": "2H", "quadrupole_coupling_size_MHz": 0.2, "highest_NQR_line_MHz": 0.154}, "O": {"Vzz_1e21_V_per_m2": 16.9, "asymmetry": 0.49, "Vzz_axis": "at 30° to its shortest bond (to C)", "isotope": "17O", "quadrupole_coupling_size_MHz": 10.5, "highest_NQR_line_MHz": 3.01}}}, "structure": {"cell": {"a": 15.693, "b": 4.883, "c": 15.862, "beta": 90.29}, "sites": [["C", "8f", 0.0712, 0.1199, 0.3773], ["C", "8f", 0.1057, 0.3228, 0.3243], ["C", "8f", 0.1085, 0.4167, 0.582], ["C", "8f", 0.1256, 0.033, 0.9268], ["C", "8f", 0.1443, 0.3838, 0.0292], ["C", "8f", 0.1612, 0.2551, 0.631], ["C", "8f", 0.1919, 0.3723, 0.3203], ["C", "8f", 0.2144, 0.0101, 0.423], ["C", "8f", 0.2312, 0.3493, 0.0268], ["C", "8f", 0.2488, 0.2144, 0.3695], ["H", "8f", 0.003, 0.0884, 0.3813], ["H", "8f", 0.04, 0.3895, 0.5819], ["H", "8f", 0.0627, 0.4463, 0.2864], ["H", "8f", 0.1339, 0.0999, 0.6719], ["H", "8f", 0.2168, 0.5312, 0.2797], ["O", "8f", 0.091, 0.2258, 0.98]], "relaxed_in": "r²SCAN+rVV10", "starting_structure": "a measured one from the Crystallography Open Database"}, "ground_state": {"method": "r²SCAN+rVV10", "program": "dft", "energy_above_hull_meV_per_atom": 206, "magnetic_order": "none"}, "notes_on_the_results": {"notes": ["By Löwdin's projections, O's p orbital along the axis of Vzz holds 1.26 electrons, and the two across it 1.71 each on average. These counts move charge from anions to cations, so they compare only between sites with like neighbours, and to about 0.03 electron. In our tests such counts followed large changes of a gradient, but not always those of about 10%.", "The remaining notes are on the crystal's structure and ground state.", "Its volume ends 5% smaller than in the measured structure from which it began. The calculation leaves out thermal and zero-point expansion.", "In our tests on crystals of molecules, so narrow a gap in r²SCAN+rVV10 was typically 25 to 40% narrower than HSE06's, which may itself be too narrow."]}, "run_times": {"this_property": ["r²SCAN+rVV10 single point with electric field gradients (64 atoms, 80 k-points): 20 s on 16 vCPUs (AMD EPYC).", "r²SCAN+rVV10 single point (64 atoms, 80 k-points): 49 s on 16 vCPUs (Intel Xeon).", "Together these used 18 vCPU-minutes."]}}